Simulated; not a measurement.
{"formula": "Ru6ZnGa5", "space_group": "Cmmm", "property": "magnetic ground state among collinear orders", "method": {"name": "r²SCAN", "program": "dft", "known_error": "On metals with no moment on V to Ni or in an f shell in our tests, it told rightly whether a magnet has a net moment or is an antiferromagnet in 4 of 7, gave moments to 7 of 18 that have no magnetic order, and made weak magnets' moments several times too large. Its competing phases and elements may have used any of our builds. Put on one zero, their energies agreed within 0.13 meV per atom in nine of ten, but about one magnetic run in fifty ended in another state."}, "notes": ["The moments are spins alone, and a site's is that within a sphere whose radius is about 0.4 of its atom's shortest bond.", "A label such as Ru1 counts that element's sites, in the structure's order."], "caution": "Some of these results are doubtful; see the notes after them.", "values": {"magnetic_order": "ferromagnetic", "kind_of_order_is_decided_in_this_method": false, "net_moment_μB_per_formula_unit": 2.35, "magnetisation_T": 0.17, "site_moments_μB": {"Ru1": 0.38, "Ru2": 0.37}, "spin_polarisation_at_fermi_level_percent": -36, "list_of_orders": [{"order": "parallel spins", "energy_meV_per_magnetic_atom": 0}, {"order": "spins opposed in all of the Ru1–Ru1 pairs at 6.71 Å (0.2 μB on only 1/3 of the Ru)", "energy_meV_per_magnetic_atom": 5.1}, {"order": "no moments", "energy_meV_per_magnetic_atom": 5.5}]}, "structure": {"cell": {"a": 4.241, "b": 12.727, "c": 5.999}, "sites": [["Ru", "4k", 0, 0, 0.2549], ["Ru", "8n", 0, 0.3317, 0.2502], ["Zn", "2b", 0.5, 0, 0], ["Ga", "2c", 0.5, 0, 0.5], ["Ga", "4i", 0, 0.1635, 0], ["Ga", "4j", 0, 0.1669, 0.5]], "relaxed_in": "r²SCAN", "starting_structure": "a calculated one from the Alexandria database"}, "ground_state": {"method": "r²SCAN", "program": "dft", "energy_above_hull_meV_per_atom": 34}, "notes_on_the_results": {"notes": ["By their coarse meshes of k-points, the list's energies can be several meV off.", "The polarisation is averaged over about 0.1 eV, and is negative since it favours the minority spin.", "The magnetic order is undecided, since the lowest states are too close to rank with confidence. One of them has opposed spins and no net moment, and the values are for another. DFT often gives a metal weak moments that the real one lacks, so this one's may not be real.", "This is the lowest state found from 27 collinear starts. The list's distances and energies, per Ru, are from rougher runs with fewer k-points, on the structure relaxed from parallel spins. With the full k-points, and relaxed only where that promised a gain, the best other state lies 3.5 meV per Ru higher.", "The ground state leaves out spin–orbit coupling, which is strong on Ru, and can change or remove the moments, and with them the order and any gap."]}}